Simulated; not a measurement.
{"formula": "CaAg(SeO3)2", "space_group": "C2/c", "property": "Bader charges", "method": {"name": "r²SCAN, with Bader's analysis of the density", "program": "our DFT code", "known_error": "In our tests on over 100 crystals, our DFT code's and VASP's mean charges of an element differed by 0.01 e in the median, and by about 0.3 e at most, in perchlorates, where our DFT code's match a calculation with all the electrons."}, "notes": ["Sites are numbered by element in the order of the structure's list, and are given only where an element's atoms differ by 0.05 e or more.", "A Bader charge is not an oxidation state: in a salt it's usually smaller, and in an alloy it also counts how the atoms share the space.", "Our own script averages the atoms' charges, and gives any maximum of the density on a bond between two like atoms of a non-metal or metalloid to those atoms.", "The remaining notes are on the crystal's structure and ground state.", "r²SCAN can choose the wrong magnetic order, or give one to a crystal that really has none."], "caution": "The crystal's structure or ground state is in some doubt; see the notes after the results.", "values": {"mean_charges_e": {"Ag": 0.98, "Ca": 1.68, "Se": 2.02, "O": -1.12}, "charges_of_unlike_sites_e": {"O1": -1.1, "O2": -1.1, "O3": -1.16}, "mean_basin_volumes_Å3": {"Ag": 18.1, "Ca": 12.3, "Se": 15.0, "O": 15.3}}, "structure": {"cell": {"a": 7.729, "b": 5.315, "c": 14.803, "beta": 91.59}, "sites": [["Ag", "4a", 0, 0, 0], ["Ca", "4e", 0, 0.0668, 0.25], ["Se", "8f", 0.1369, 0.4994, 0.1076], ["O", "8f", 0.0324, 0.2179, 0.621], ["O", "8f", 0.038, 0.2958, 0.4035], ["O", "8f", 0.202, 0.4295, 0.2128]], "relaxed_in": "r²SCAN", "starting_structure": "a calculated one from the Open Quantum Materials Database"}, "ground_state": {"method": "r²SCAN", "program": "our DFT code", "energy_above_hull_meV_per_atom": 64, "magnetic_order": "antiferromagnetic"}, "notes_on_the_results": {"notes": ["The remaining notes are on the crystal's structure and ground state.", "Without a U, the gap in r²SCAN of a compound with moments on an open d shell can be several times too narrow."]}, "run_times": {"this_property": ["Our DFT code, r²SCAN single point with Bader charges (40 atoms, 64 k-points, spin-polarised): 3.0 min on 16 vCPUs (AMD EPYC)."]}}